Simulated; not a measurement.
{"formula": "Zr3Pd4Bi4", "space_group": "I-42m", "property": "Raman spectrum", "method": {"name": "harmonic modes at Γ, from force constants, Born charges and Raman tensors by perturbation theory in r²SCAN, with Placzek's formula for a powder's areas at 532 nm and 300 K, off resonance", "program": "The DFT code, with our own scripts for the modes, their symmetries and their areas", "known_error": "In our tests on 40 insulators, half of 110 measured Raman lines were met within 1.4%, and nine in ten within 7%; the line of largest area was the one that is measured strongest in 8 of 10 crystals (whose spectra we took from memory), and no efficiency was set against a measured one."}, "notes": ["Strongest means of largest area. Widths aren't calculated, and a narrow line may stand taller.", "Only a few kinds of bond are examined in naming a mode's motion, so it may also stretch others.", "The vibrations are calculated without spin–orbit coupling, which can shift them with such heavy atoms.", "Stability away from Γ wasn't calculated.", "The remaining notes are on the crystal's structure and ground state.", "Without spin–orbit coupling, the gap in r²SCAN of a compound of Pb, Bi or Po can be far wider than the real one, as it is in PbTe and Bi₂Te₃."], "caution": "Some of these results are doubtful; see the notes after them.", "values": {"lines_allowed_by_symmetry": 19, "strongest_line_cm-1": 184, "strongest_line_percent_of_area": 18, "strongest_line_efficiency_1e-9_per_cm_per_sr": 2800, "total_efficiency_1e-9_per_cm_per_sr": 15000, "lines": [{"frequency_cm-1": 69, "symmetry": "E", "area_percent_of_strongest": 29, "kinetic_energy_and_motion": "Bi 83%, Pd 16%"}, {"frequency_cm-1": 72, "symmetry": "A1", "area_percent_of_strongest": 33, "kinetic_energy_and_motion": "Bi 84%, Pd 16%"}, {"frequency_cm-1": 87, "symmetry": "E", "area_percent_of_strongest": "<1", "kinetic_energy_and_motion": "Bi 68%, Pd 31%"}, {"frequency_cm-1": 89, "symmetry": "E", "area_percent_of_strongest": "<1", "kinetic_energy_and_motion": "Bi 84%"}, {"frequency_cm-1": 92, "symmetry": "B2", "area_percent_of_strongest": "<1", "kinetic_energy_and_motion": "Bi 85%"}, {"frequency_cm-1": 126, "symmetry": "E", "area_percent_of_strongest": "<1", "kinetic_energy_and_motion": "Zr 50%, Pd 36%"}, {"frequency_cm-1": 128, "symmetry": "B1", "area_percent_of_strongest": 23, "kinetic_energy_and_motion": "Pd 84%, Zr 16%; stretches Pd–Bi"}, {"frequency_cm-1": 129, "symmetry": "E", "area_percent_of_strongest": "<1", "kinetic_energy_and_motion": "Pd 47%, Zr 32%, Bi 21%; stretches Pd–Bi"}, {"frequency_cm-1": 137, "symmetry": "B2", "area_percent_of_strongest": "<1", "kinetic_energy_and_motion": "Pd 47%, Zr 31%, Bi 22%; stretches Pd–Bi"}, {"frequency_cm-1": 154, "symmetry": "B2", "area_percent_of_strongest": 23, "kinetic_energy_and_motion": "Pd 64%, Bi 25%; stretches Pd–Bi"}, {"frequency_cm-1": 155, "symmetry": "A1", "area_percent_of_strongest": 74, "kinetic_energy_and_motion": "Pd 100%; stretches Pd–Bi"}, {"frequency_cm-1": 157, "symmetry": "E", "area_percent_of_strongest": 33, "kinetic_energy_and_motion": "Pd 44%, Bi 39%, Zr 16%; stretches Pd–Bi"}, {"frequency_cm-1": 170, "symmetry": "A1", "area_percent_of_strongest": 12, "kinetic_energy_and_motion": "Pd 84%, Bi 16%; stretches Pd–Bi"}, {"frequency_cm-1": 177, "symmetry": "B1", "area_percent_of_strongest": 44, "kinetic_energy_and_motion": "Zr 84%, Pd 16%"}, {"frequency_cm-1": 184, "symmetry": "E", "area_percent_of_strongest": 100, "kinetic_energy_and_motion": "Zr 56%, Pd 37%"}, {"frequency_cm-1": 184, "symmetry": "B2", "area_percent_of_strongest": 6, "kinetic_energy_and_motion": "Zr 68%, Pd 21%"}, {"frequency_cm-1": 187, "symmetry": "B2", "area_percent_of_strongest": 61, "kinetic_energy_and_motion": "Zr 58%, Pd 39%"}, {"frequency_cm-1": 190, "symmetry": "E", "area_percent_of_strongest": 33, "kinetic_energy_and_motion": "Zr 57%, Pd 23%, Bi 20%"}, {"frequency_cm-1": 194, "symmetry": "E", "area_percent_of_strongest": 81, "kinetic_energy_and_motion": "Zr 57%, Pd 33%"}], "optical_modes_by_where_symmetry_allows_them": {"Raman": "3A1 + 2B1", "Raman and infrared": "5B2 + 9E", "neither Raman nor infrared": "2A2"}, "mean_electronic_permittivity": 20.7}, "structure": {"cell": {"a": 6.483, "c": 12.716}, "sites": [["Zr", "2a", 0, 0, 0], ["Zr", "4d", 0, 0.5, 0.25], ["Pd", "8i", 0.234, 0.234, 0.1298], ["Bi", "4c", 0, 0.5, 0], ["Bi", "4e", 0, 0, 0.2675]], "relaxed_in": "r²SCAN", "starting_structure": "a calculated one from the Open Quantum Materials Database"}, "ground_state": {"method": "r²SCAN", "program": "dft", "energy_above_hull_meV_per_atom": 0, "magnetic_order": "none"}, "notes_on_the_results": {"notes": ["The line at 194 cm⁻¹ is 81% as strong as the strongest, so a small error could make them change places.", "For the three strongest lines, the sites with at least 15% of the kinetic energy are: Zr2 (56%) and Pd (37%) in the E line at 184 cm⁻¹; Zr1 (54%) and Pd (33%) in the E line at 194 cm⁻¹; Pd (100%) in the A1 line at 155 cm⁻¹. An element's sites are numbered in the structure's order.", "With a least direct gap of only 1.08 eV in r²SCAN, the Raman strengths are rough, and in our test a gap of 1.2 eV gave ZnO the wrong strongest line. They grow fast as a gap narrows, so any error in the gap shows in them, and a laser of 2.33 eV that is near the real gap, or above it, gives other strengths, by resonance.", "Polar modes are given at their transverse frequencies, with only the Raman area that is scattered within about 15 cm⁻¹ of those. Their longitudinal and oblique waves scatter at other frequencies, up to 202 cm⁻¹, and are left out of the lines, the total and the shares."]}, "run_times": {"this_property": ["r²SCAN DFPT Γ-point phonons, permittivity and Born charges with their ground state (11 atoms, 5×5×5 k-mesh, further k-points of its own for the field's response): 1.9 min on 16 vCPUs (AMD EPYC).", "r²SCAN DFPT Raman tensors and χ⁽²⁾ with their ground state (11 atoms, 4×4×4 k-mesh, 9×9×9 k-mesh for the density and further k-points of its own for the field's response): 7.0 min on 16 vCPUs (AMD EPYC).", "Together these used 2.4 vCPU-hours."]}}